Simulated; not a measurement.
{"step": "iPr-dad* → 2 CH3CH(CH3)NCH*", "abbreviations": {"iPr-dad": "1,4-diisopropyl-1,4-diazabutadiene, C8H16N2"}, "face": "CoAl(110)", "about": "Part of a network of reactions for the thermal atomic layer deposition of CoAl on itself. The slab was cut from the crystal at rev-vdW-DF2's lattice (a = 2.839 Å), and is 6.2 Å thick, with its lowest 50% of atoms held and Al and Co outermost. It's the face that NiAl and RhAl have lowest in rev-vdW-DF2, and its surface energy is 5% above that of CoAl's own lowest, (210), at the middle of the film's range of chemical potentials. In rev-vdW-DF2's tests of this slab with Cl, CO and an adatom, a finer k-mesh than the energies' moved an energy of adsorption by up to 0.02 eV (0.8%), a wider cell (where the site was the same) by 0.006 eV (0.3%), and more held layers by 0.04 eV (1.9%), where the percentages are of those energies' mean size. The clean slab has no moment in rev-vdW-DF2, but r²SCAN+rVV10 has a magnetic state that is 41 meV an atom lower, which isn't used.", "method": "Plane-wave PAW DFT in our DFT code. rev-vdW-DF2 made the structures and vibrations, from starts that learned potentials proposed, and r²SCAN+rVV10, optB88-vdW and RPBE are single points on those structures. optB88-vdW is close kin to rev-vdW-DF2, so their agreement shows little, and RPBE has no dispersion, so it binds large fragments too weakly. A star marks what is adsorbed. Each fragment is alone in its cell on a clean face, where a film that grows is crowded and rough. Energies are electronic, with no zero-point energy unless they say so. The slab is Al56Co56, with its lowest 56 atoms held, in a cell of 1.60 nm² by 25 Å, with a dipole correction. Its k-mesh is 2×2 shifted for structures and 2×2 shifted for energies, which are extrapolated from a Gaussian smearing of 0.2 eV. Each energy had a search for lower electronic states. rev-vdW-DF2's also tested for a magnet, and the other methods have spin only where it found one. Wavenumbers are with the slab held still, so by the reduced mass the stretch of a bond to one of its atoms is too low, by up to about half where that atom is much the lighter. Reactants and products are each at their lowest found, and apart, from runs that aren't among those timed here. Free molecules and solids were relaxed in rev-vdW-DF2 too, in cells and meshes of their own, and each method has one cutoff for them and the slab. Atoms count as bonded within 1.22 times the sum of their covalent radii plus 0.1 Å, and hollows of different stacking aren't told apart.", "search": "The learned potential PET-MAD began 18 scans and 40 guesses with the bonds half made, and refined the lowest, which it also tried at 24 other places. Another learned potential climbed from 32 copies of the lowest tops. DFT tried 3 of the lowest paths, and a lower one may exist. Moves between sites and conformers are taken to be faster than the step. One calculator jumped between all these structures, which is the likely cause of any warning on its trajectory's energy.", "known_errors": ["Against 15 barriers of small molecules on Ru, Rh, Ir and NiAl, derived from measurements (three are those of functionals that match molecular beams, one of them RPBE), the mean absolute error was 0.41 eV (46% of the mean size) in rev-vdW-DF2, 0.50 (55%) in r²SCAN+rVV10, 0.35 (39%) in optB88-vdW and 0.16 (18%) in RPBE. On average rev-vdW-DF2 put the 7 from the gas 0.56 eV (77%) too low, the 5 splittings on the surface 0.29 eV (31%) too low and the 3 recombinations 0.28 eV (22%) too high. In rev-vdW-DF2, 29 differences between them of over 0.2 eV (0.87 on average) were 58% off, and 86% had the right sign. So rev-vdW-DF2 missed our pass mark (0.2 eV and 25%, with differences under 50% off and 85% right in sign). RPBE met it. Trends between faces are barely tested. No measured case had a halogen, a precursor or a large ligand, or was on Mo or a silicide.", "A random 162 steps were searched again on PET-MAD alone, about three times as hard and from another seed. In rev-vdW-DF2 its top was over 0.1 eV lower (about 14% of a typical barrier) in 24, and that much higher in 11. Only 10 of the lower ones were converged saddles that lead to the products, and those were at most 0.5 eV lower.", "As a test of the program alone, VASP made r²SCAN+rVV10 single points on the same structures for 1099 steps of smaller fragments without spin. Its barriers differed from our DFT code's by a mean 0.004 eV (0.6% of their mean size), and by at most 0.03."], "outcome": "The top is a saddle that was converged on DFT's forces, with a negative curvature along its mode. DFT relaxations from its two sides gave the structures before and after it. Those could stop at 0.05 eV/Å, so either may be a shelf and no true minimum.", "top_above_the_reactants_eV": {"rev-vdW-DF2": 0.33, "r²SCAN+rVV10": 0.28, "optB88-vdW": 0.36, "RPBE": 0.34, "range": "0.08 eV, 24% of their mean size (0.08 eV without RPBE)"}, "top_above_the_free_molecule_eV": {"rev-vdW-DF2": -2.9, "r²SCAN+rVV10": -3.3, "optB88-vdW": -2.83, "RPBE": -0.57, "range": "2.73 eV, 114% of their mean size (0.47 eV without RPBE)", "signs": "agree"}, "reaction_energy_eV": {"rev-vdW-DF2": -0.56, "r²SCAN+rVV10": -0.73, "optB88-vdW": -0.53, "RPBE": -0.71, "range": "0.20 eV, 32% of their mean size (0.20 eV without RPBE)", "signs": "agree"}, "rates": {"about": "By transition-state theory, at kT/h over the highest in free energy of the top and the two sides, with no tunnelling, diffusion or count of equivalent paths. Where two fragments meet, a constant is per site, and is to be multiplied by both coverages. The adsorbate's atoms vibrate harmonically on a rigid slab, with imaginary modes and those under 50 cm⁻¹ raised to that, which understates the entropy of what is loosely bound.", "°C": [200, 300, 400], "forward": {"rev-vdW-DF2_zero_point_change_to_the_top_eV": -0.05, "rev-vdW-DF2_prefactor_over_the_top_at_300_°C_per_s": "1.0e+13", "log10_rate_constant_per_s": {"rev-vdW-DF2": [9.9, 10.5, 10.9], "r²SCAN+rVV10": [10.5, 11.0, 11.4], "optB88-vdW": [9.6, 10.2, 10.7], "RPBE": [9.8, 10.4, 10.9], "range": [0.9, 0.8, 0.7], "range_without_RPBE": [0.9, 0.8, 0.7]}}, "backward": {"rev-vdW-DF2_zero_point_change_to_the_top_eV": 0.0, "rev-vdW-DF2_prefactor_over_the_top_at_300_°C_per_s": "1.7e+12", "log10_rate_constant_per_s": {"rev-vdW-DF2": [2.7, 4.4, 5.5], "r²SCAN+rVV10": [1.6, 3.4, 4.7], "optB88-vdW": [2.7, 4.3, 5.5], "RPBE": [1.0, 3.0, 4.4], "range": [1.7, 1.4, 1.1], "range_without_RPBE": [1.1, 1.0, 0.8]}}, "from_the_gas": {"about": "Of an ideal gas that is trapped at every collision, and then either leaves or takes this step, on 15 sites a nm².", "collisions_per_site_and_s_at_10_Pa": [6800.0, 6200.0, 5700.0], "log10_chance_per_collision": {"rev-vdW-DF2": [0.0, 0.0, 0.0], "r²SCAN+rVV10": [0.0, 0.0, 0.0], "optB88-vdW": [0.0, 0.0, 0.0], "RPBE": [-0.8, -1.8, -2.5], "range": [0.8, 1.8, 2.5], "range_without_RPBE": [0.0, 0.0, 0.0]}}}, "in_rev-vdW-DF2": {"apart": {"iPr-dad*": "N to 1 Al and 1 Co (×2); C to 1 Co (×2)", "CH3CH(CH3)NCH*": "C to 1 Al and 2 Co; N to 1 Al and 1 Co"}, "along_the_path": {"before": {"eV_against_the_top_on_the_structures_mesh": -0.34, "parting_C12–C14_Å": 1.47, "bonded": "N to 1 Al and 1 Co (×2); C to 1 Co (×2)"}, "top": {"eV_against_the_top_on_the_structures_mesh": 0.0, "parting_C12–C14_Å": 1.79, "bonded": "N to 1 Al and 1 Co (×2); C to 1 Al and 2 Co (×2)"}, "after": {"eV_against_the_top_on_the_structures_mesh": -0.78, "parting_C12–C14_Å": 2.65, "bonded": "N to 1 Al and 1 Co (×2); C to 1 Al and 2 Co (×2)"}}, "at_the_top": {"bonds_to_the_slab_Å": {"N11–Al(s)": [1.97], "N11–Co(s)": [2.04], "C12–Co(s)": [1.93, 2.35], "C12–Al(s)": [2.47], "C14–Co(s)": [1.93, 2.35], "C14–Al(s)": [2.47], "N16–Al(s)": [1.97], "N16–Co(s)": [2.04]}, "own_bonds_Å": {"C1–C5": 1.52, "C5–C7": 1.53, "C5–N11": 1.49, "N11–C12": 1.4, "C12–C14": 1.79, "C14–N16": 1.4, "N16–C17": 1.49, "C17–C19": 1.53, "C17–C23": 1.52}, "bader_charge_e": -1.76, "bader_charges_e": {"C1": 0.01, "C5": 0.32, "C7": 0.02, "N11": -1.27, "C12": 0.01, "C14": 0.01, "N16": -1.27, "C17": 0.32, "C19": 0.02, "C23": 0.01}, "work_function_eV": {"clean": 5.01, "with_it": 4.14}, "d_band_centre_of_the_bonded_atoms_when_clean_eV": -0.72, "largest_move_of_a_slab_atom_Å": 0.2, "wavenumbers_cm-1": "512i 62 72 81 85 88 102 169 204 205 224 227 241 243 256 279 299 384 394 394 512 531 534 564 647 651 794 797 842 891 900 902 908 923 924 936 1034 1048 1109 1110 1132 1143 1150 1157 1218 1224 1298 1299 1333 1334 1342 1344 1362 1363 1427 1428 1430 1432 1441 1444 1449 1451 2887 2888 2910 2912 2930 2933 2935 2937 2997 2997 3001 3003 3011 3011 3016 3017", "structure_Å": "C1 0.00 0.00 3.40; H2 0.40 0.73 2.68; H3 -1.03 0.28 3.66; H4 0.60 0.06 4.32; C5 0.08 -1.41 2.83; H6 1.14 -1.63 2.58; C7 -0.40 -2.47 3.82; H8 0.20 -2.44 4.73; H9 -1.45 -2.29 4.10; H10 -0.33 -3.48 3.38; N11 -0.64 -1.58 1.53; C12 -2.00 -1.24 1.42; H13 -2.40 -0.55 2.19; C14 -3.20 -2.58 1.42; H15 -2.80 -3.27 2.19; N16 -4.55 -2.24 1.53; C17 -5.28 -2.41 2.83; H18 -6.33 -2.19 2.58; C19 -4.80 -1.34 3.81; H20 -5.40 -1.37 4.73; H21 -4.88 -0.34 3.38; H22 -3.75 -1.52 4.10; C23 -5.19 -3.81 3.40; H24 -4.16 -4.09 3.67; H25 -5.58 -4.55 2.69; H26 -5.79 -3.87 4.32; Al(s) -0.19 -2.84 0.09; Co(s) -0.43 -0.34 -0.07; Al(s) -2.69 0.60 -0.07; Co(s) -2.60 -1.91 -0.28; Al(s) -2.50 -4.42 -0.07; Co(s) -4.77 -3.48 -0.07; Al(s) -5.00 -0.98 0.08"}}, "notes": ["Whatever has over nine atoms other than H is in a wider cell than the rest. Each energy is taken against its own cell's clean slab.", "No barrier was sought between the gas and its adsorbed state."], "run_times": ["a search for a fragment's poses with the learned potential PET-MAD (138 atoms): 762 s on 16 vCPUs (AMD EPYC).", "a search for a step's saddles with the learned potential PET-MAD (138 atoms): 963 s on 16 vCPUs (AMD EPYC).", "rev-vdW-DF2 search for a saddle and its ends in our DFT code, with the learned potential PET-MAD choosing the steps (138 atoms): 2,642 s on 16 vCPUs (Intel Xeon).", "rev-vdW-DF2 relaxation of a slab in our DFT code (112 atoms): 90 s on 16 vCPUs (AMD EPYC).", "rev-vdW-DF2 single point on a slab in our DFT code, with a search for lower electronic states, 3 runs (112 to 138 atoms): 39 to 5,116 s each on 16 vCPUs (AMD EPYC, Intel Xeon).", "r²SCAN+rVV10 single point on a slab in our DFT code, with a search for lower electronic states, 2 runs (112 to 138 atoms): 229 to 615 s each on 16 vCPUs (AMD EPYC, Intel Xeon).", "optB88-vdW single point on a slab in our DFT code, with a search for lower electronic states, 2 runs (112 to 138 atoms): 56 to 59 s each on 16 vCPUs (AMD EPYC).", "RPBE single point on a slab in our DFT code, with a search for lower electronic states, 2 runs (112 to 138 atoms): 37 to 110 s each on 16 vCPUs (AMD EPYC, Intel Xeon).", "searches for saddles and their ends with a learned potential, and not DFT (138 atoms): 17 s on one shared H100.", "rev-vdW-DF2 force constants of an adsorbate by finite differences in our DFT code, 5 runs (138 atoms): 973 to 3,535 s each on 16 vCPUs (AMD EPYC, Intel Xeon)."]}